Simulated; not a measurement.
{"formula": "Ba2MnO4", "space_group": "Pnma", "property": "refractive index and optical absorption", "method": {"name": "r²SCAN+U by independent particles, moved to HSE06's gap, without excitons, local fields, phonons or spin–orbit coupling", "program": "dft", "known_error": "We have no test on magnets, and in our tests on 54 other crystals with direct gaps over 1.2 eV, it missed the refractive index measured below the gap by 3% on average."}, "notes": ["The onsets share the error of HSE06's gap. In our tests on 44 magnetic insulators of 3d metals, HSE06 missed the measured gap, mostly an edge of absorption, by 0.7 eV on average, and was usually too wide.", "Coordinates of k are in the reciprocal axes of the conventional cell.", "The remaining notes are on the crystal's structure and ground state.", "In our tests on oxides, the gap in r²SCAN with a U missed measured ones by 0.5 eV on average, and was about as often too wide as too narrow.", "r²SCAN+U can choose the wrong magnetic order, or give one to a crystal that really has none."], "caution": "Some of these results are doubtful; see the notes after them.", "structure": {"cell": {"a": 7.669, "b": 5.786, "c": 10.491}, "sites": [["Ba", "4c", 0.0004, 0.25, 0.1977], ["Ba", "4c", 0.3585, 0.25, 0.9172], ["Mn", "4c", 0.288, 0.25, 0.5754], ["O", "4c", 0.0169, 0.25, 0.8919], ["O", "4c", 0.1755, 0.25, 0.4212], ["O", "8d", 0.2011, 0, 0.6418]], "relaxed_in": "r²SCAN+U (U = 1.7 eV on Mn)", "starting_structure": "a guess, made by putting other elements into another crystal's structure, and relaxing or resizing it with learned potentials"}, "values": {"refractive_index_at_long_wavelengths": 2.0, "electronic_permittivity": 3.99, "refractive_index_at_589_nm": 2.07, "refractive_index_at_589_nm_by_polarisation": {"along a": 2.12, "along b": 2.09, "along c": 2.0}, "birefringence_at_long_wavelengths": 0.098, "birefringence_at_589_nm": 0.118, "abbe_number": null, "onset_of_direct_absorption_at_1_per_μm_eV": 2.41, "onset_above_band_gap_eV": 0.04, "onset_of_direct_absorption_at_10_per_μm_eV": 4.08, "direct_absorption_at_589_nm_per_μm": 0, "efficiency_of_an_ideal_solar_cell_0.5_μm_thick_by_direct_absorption_percent": 7.9}, "ground_state": {"method": "r²SCAN+U", "program": "dft", "energy_above_hull_meV_per_atom": 89, "magnetic_order": "antiferromagnetic"}, "notes_on_the_results": {"notes": ["Every transition is moved up by 1.29 eV, which makes the least direct gap 2.37 eV, as in HSE06. That is also its band gap.", "The transition across r²SCAN+U's least direct gap, at the zone-boundary point k = (0, 0.5, 0.5), is forbidden or nearly so: its Kane energy 2|p|²/m is under 0.01 eV. No transition at that point up to 3.0 eV higher has a mean Kane energy of 1 eV.", "Some polarisation reaches 1 per μm at 2.38 eV, but from 2.58 to 3.05 eV none does, and only at 3.18 eV do they all. By axis, it is first reached at 3.10 eV along a, 2.38 eV along b and 3.08 eV along c. In between, the strongest absorption falls back to 0.40 per μm, at 2.98 eV.", "Up to 9 eV, the mean ε₂, smoothed by 0.1 eV, has 6 peaks, of which the lowest in energy and the most prominent are 0.73 at 3.7 eV, 1.9 at 5.3 eV, 4.6 at 6.6 eV and 4.4 at 7.4 eV.", "The mean index rises by 0.0252 from 656 to 486 nm, for an Abbe number of 42.5, which doesn't count, since the crystal absorbs at or near those wavelengths.", "Sunlight (AM1.5G) offers 7.9 mA/cm² above the band gap of 2.37 eV, of which a film 500 nm thick on a mirror, with no reflection at its front, absorbs 4.2. With only the radiative loss of a perfect absorber with that gap, a film's efficiency would be 7.9%. That is as uncertain as the absorption near the edge.", "The shift exceeds the gap that it corrects, so the strength of the absorption near the edge is uncertain. Where that absorption is strong, the index is uncertain too, even at long wavelengths. In a magnet one shift for all transitions is crude, and those within an ion's own shell, which colour many such crystals, are missing.", "A weaker band lies below the main absorption, and the onset at 1 per μm may be either's.", "The remaining notes are on the crystal's structure and ground state.", "The crystal's relaxation moved far from the starting structure.", "The crystal's relaxation began in space group P2_1/c with 28 atoms in the primitive cell, and ended within 0.03 Å of the higher symmetry of space group Pnma.", "Another structure of this formula, one from the Materials Project in space group I4/mmm, lies 62 meV per atom below the crystal."]}, "run_times": {"this_property": ["HSE06 single point with band energies (28 atoms, 18 k-points, bands at 6 k-points, spin-polarised): 2.5 min on 16 vCPUs (Intel Xeon).", "r²SCAN+U single point with independent-particle optics (28 atoms, 90 k-points, 45-point k-mesh for the optics, 273 bands, k·p interpolation between the k-points, spin-polarised): 3.0 min on 16 vCPUs (Intel Xeon).", "r²SCAN+U single point with independent-particle optics (28 atoms, 90 k-points, 1 k-point for the optics, 98 empty bands, spin-polarised): 2.1 min on 16 vCPUs (AMD EPYC).", "Together these used 2.0 vCPU-hours."]}}